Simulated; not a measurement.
{"formula": "Sr6Bi2AsN", "space_group": "P2_1/c", "property": "electric field gradients and quadrupole couplings", "method": {"name": "r²SCAN+rVV10", "program": "dft", "known_error": "In our tests on 74 crystals, 83 quadrupole couplings of various elements lay typically 10% from the measured ones, and within 25% four times in five, though small ones can be far off."}, "notes": ["The gradients are for atoms at rest. Vzz is the tensor's principal value of largest size. A coupling is the size of eQVzz/h, for the isotope's tabulated quadrupole moment Q (Stone, IAEA, INDC(NDS)-0833, 2021, and for Bi arXiv:2503.19488). A site's number counts its element's sites in the structure's order. The gradients are calculated with harder PAW data than usual, which can change the gradients at elements other than Bi by about a tenth.", "Spin–orbit coupling is left out, which can move the gradients at and beside Bi. In our tests it moved some heavy elements' by next to nothing, and Bi's in Bi₂Se₃ by over half.", "The remaining notes are on the crystal's structure and ground state.", "Without spin–orbit coupling, the gap in r²SCAN+rVV10 of a compound of Pb, Bi or Po can be far wider than the real one, as it is in PbTe and Bi₂Te₃.", "With spin–orbit coupling a gap in r²SCAN+rVV10 is usually too narrow, so it needn't be nearer the real one than the gap without."], "caution": "Some of these results are doubtful; see the notes after them.", "values": {"sites": {"Sr1": {"Vzz_1e21_V_per_m2": -15.6, "asymmetry": 0.23, "isotope": "87Sr", "quadrupole_coupling_size_MHz": 115, "highest_NQR_line_MHz": 19.1}, "Sr2": {"Vzz_1e21_V_per_m2": -14.4, "asymmetry": 0.06, "isotope": "87Sr", "quadrupole_coupling_size_MHz": 106, "highest_NQR_line_MHz": 17.7}, "Sr3": {"Vzz_1e21_V_per_m2": -14.3, "asymmetry": 0.03, "isotope": "87Sr", "quadrupole_coupling_size_MHz": 105, "highest_NQR_line_MHz": 17.6}, "Bi": {"Vzz_1e21_V_per_m2": 11.1, "asymmetry": 0.91, "Vzz_axis": "at 85° to its shortest bond (to Sr)", "isotope": "209Bi", "quadrupole_coupling_size_MHz": 114, "highest_NQR_line_MHz": 17.6}, "As": {"Vzz_1e21_V_per_m2": 1.82, "asymmetry": 0.91, "isotope": "75As", "quadrupole_coupling_size_MHz": 13.7, "highest_NQR_line_MHz": 7.72}, "N": {"Vzz_1e21_V_per_m2": -0.43, "asymmetry": 0.81, "isotope": "14N", "quadrupole_coupling_size_MHz": 0.212, "highest_NQR_line_MHz": 0.202}}}, "structure": {"cell": {"a": 7.712, "b": 7.811, "c": 13.413, "beta": 124.97}, "sites": [["Sr", "4e", 0.2005, 0.0156, 0.2664], ["Sr", "4e", 0.2577, 0.691, 0.0351], ["Sr", "4e", 0.3454, 0.2218, 0.0344], ["Bi", "4e", 0.2584, 0.0401, 0.7503], ["As", "2a", 0, 0, 0], ["N", "2d", 0.5, 0, 0.5]], "relaxed_in": "r²SCAN+rVV10", "starting_structure": "a calculated one from the Alexandria database"}, "ground_state": {"method": "r²SCAN+rVV10", "program": "dft", "energy_above_hull_meV_per_atom": 50, "magnetic_order": "none"}, "notes_on_the_results": {"notes": ["By Löwdin's projections, Bi's p orbital along the axis of Vzz holds 1.30 electrons, and the two across it 1.32 each on average. These counts move charge from anions to cations, so they compare only between sites with like neighbours, and to about 0.03 electron. In our tests an imbalance of under 0.2 electron followed the gradient poorly.", "Where the asymmetry is near 1, Vzz's sign and axis say little."]}, "run_times": {"this_property": ["r²SCAN+rVV10 single point with electric field gradients (20 atoms, 75 k-points, 800 eV cutoff): 46 s on 16 vCPUs (AMD EPYC).", "r²SCAN+rVV10 single point (20 atoms, 75 k-points): 28 s on 16 vCPUs (AMD EPYC).", "Together these used 20 vCPU-minutes."]}}